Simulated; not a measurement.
{"fragment": "cyclo[C(CHCH3)CHCHCHCH]", "formula": "C7H8", "face": "CsCl-type RuSi(110)", "about": "Part of a network of reactions for the thermal atomic layer deposition of RuSi on itself. The slab was cut from the crystal at rev-vdW-DF2's lattice (a = 2.931 Å), and is 6.3 Å thick, with its lowest 50% of atoms held and Ru and Si outermost. In rev-vdW-DF2 it had the lowest surface energy of 8 endings of 5 low-index faces that aren't polar, each in its smallest cell, at chemical potentials midway between those of the film's equilibria with its two neighbouring solids. In rev-vdW-DF2's tests of this slab with Cl, CO and an adatom, a finer k-mesh than the energies' moved an energy of adsorption by up to 0.03 eV (1.5%), a wider cell (where the site was the same) by 0.02 eV (1.1%), and more held layers by 0.04 eV (2.2%), where the percentages are of those energies' mean size. The film is taken to be this form of the crystal, though it may grow in another, or be amorphous.", "method": "Plane-wave PAW DFT. rev-vdW-DF2 made the structures and vibrations, from starts that learned potentials proposed, and r²SCAN+rVV10, optB88-vdW and RPBE are single points on those structures. optB88-vdW is close kin to rev-vdW-DF2, so their agreement shows little, and RPBE has no dispersion, so it binds large fragments too weakly. A star marks what is adsorbed. Each fragment is alone in its cell on a clean face, where a film that grows is crowded and rough. Energies are electronic, with no zero-point energy unless they say so. The slab is Ru32Si32, with its lowest 32 atoms held, in a cell of 0.97 nm² by 25 Å, with a dipole correction. Its k-mesh is 2×2 shifted for structures and 3×3 for energies, which are extrapolated from a Gaussian smearing of 0.2 eV. Each energy had a search for lower electronic states. rev-vdW-DF2's also tested for a magnet, and the other methods have spin only where it found one. Free molecules and solids were relaxed in rev-vdW-DF2 too, in cells and meshes of their own, and each method has one cutoff for them and the slab. Atoms count as bonded within 1.22 times the sum of their covalent radii plus 0.1 Å, and hollows of different stacking aren't told apart. Wavenumbers are with the slab held still, so by the reduced mass the stretch of a bond to one of its atoms is too low, by up to about half where that atom is much the lighter.", "search": "The learned potential PET-MAD relaxed 112 starts, which were made by docking it at random sites. It then tried 96 changes to the lowest. Another learned potential relaxed 144 more starts. DFT relaxed 5 of the proposed structures.", "known_errors": ["Against 9 binding energies of H, O and small molecules on Ru, Rh and Ir, derived from measurements, the mean absolute error was 0.33 eV (29% of the mean size) in rev-vdW-DF2, 0.49 (43%) in r²SCAN+rVV10, 0.33 (29%) in optB88-vdW and 0.29 (25%) in RPBE. In rev-vdW-DF2, all of them were too strong. RPBE's error is mostly that of NH₃ and two alkanes, which it binds too weakly or not at all. In rev-vdW-DF2, 7 differences between them of over 0.2 eV (0.61 on average) were 25% off, and 100% had the right sign. So rev-vdW-DF2 missed our pass mark (0.2 eV and 25%, with differences under 50% off and 85% right in sign). Trends between faces are barely tested. No measured case had a halogen, a precursor or a large ligand, or was on Mo or a compound.", "A random 75 early fragments were searched again, about three times as hard and from another seed. In rev-vdW-DF2 that found a state over 0.1 eV lower (3% of a mean formation energy) in 6 of them, by at most 0.8 eV. The larger ones among them had had about 50 to 65 starts on PET-MAD, where later ones have 112."], "adsorption_energy_eV": {"reaction": "cyclo[C(CHCH3)CHCHCHCH](g) → cyclo[C(CHCH3)CHCHCHCH]*", "rev-vdW-DF2": -1.72, "r²SCAN+rVV10": -1.85, "optB88-vdW": -1.61, "RPBE": -0.13, "range": "1.72 eV, 130% of their mean size (0.24 eV without RPBE)", "signs": "agree"}, "formation_energy_eV": {"reaction": "7 CH4(g) → cyclo[C(CHCH3)CHCHCHCH]* + 10 H2(g)", "rev-vdW-DF2": 6.56, "r²SCAN+rVV10": 7.5, "optB88-vdW": 6.61, "RPBE": 8.9, "range": "2.34 eV, 32% of their mean size (0.94 eV without RPBE)", "signs": "agree"}, "desorption": {"about": "Whole, by detailed balance with an ideal gas, assuming that every collision sticks with no barrier, on 15 sites a nm². It may react sooner. The adsorbate's atoms vibrate harmonically on a rigid slab, with imaginary modes and those under 50 cm⁻¹ raised to that, which understates the entropy of what is loosely bound.", "°C": [200, 300, 400], "rev-vdW-DF2_zero_point_change_on_adsorbing_eV": 0.02, "free_energy_of_adsorption_at_10_Pa_eV": {"rev-vdW-DF2": [-0.3, -0.01, 0.28], "r²SCAN+rVV10": [-0.43, -0.14, 0.15], "optB88-vdW": [-0.19, 0.1, 0.39]}, "log10_rate_constant_per_s": {"rev-vdW-DF2": [0.8, 3.8, 5.9], "r²SCAN+rVV10": [-0.6, 2.7, 5.0], "optB88-vdW": [1.9, 4.8, 6.7], "range": [2.5, 2.1, 1.7]}, "unbound_at_this_structure_or_too_weakly_bound_for_a_rate_in": ["RPBE"]}, "in_rev-vdW-DF2": {"bonded": "C to 1 Ru (×4)", "bonds_to_the_slab_Å": {"C8–Ru(s)": [2.34], "C10–Ru(s)": [2.3], "C12–Ru(s)": [2.3], "C14–Ru(s)": [2.35]}, "own_bonds_Å": {"C1–C5": 1.49, "C5–C7": 1.36, "C7–C8": 1.48, "C8–C10": 1.42, "C10–C12": 1.49, "C7–C14": 1.48, "C12–C14": 1.42}, "bader_charge_e": -0.25, "bader_charges_e": {"C1": 0.03, "C5": -0.02, "C7": -0.05, "C8": -0.11, "C10": -0.13, "C12": -0.13, "C14": -0.11}, "work_function_eV": {"clean": 5.14, "with_it": 4.19}, "d_band_centre_of_the_bonded_atoms_when_clean_eV": -1.33, "largest_move_of_a_slab_atom_Å": 0.2, "wavenumbers_cm-1": "65 84 110 133 136 197 218 246 322 361 457 579 622 653 752 777 796 805 825 891 902 941 968 1003 1016 1044 1079 1172 1244 1288 1306 1352 1357 1386 1414 1427 1621 2912 2950 3021 3041 3091 3097 3109 3117", "poses_and_their_eV_above_it_on_the_structures_mesh": [["C to 1 Ru (×4)", 0.0], ["C to 1 Ru (×4)", 0.06], ["C to 1 Si; C to 1 Ru (×2)", 0.24], ["C to 1 Ru (×4)", 0.28], ["C to 1 Si (×2); C to 1 Ru (×3)", 0.32]], "structure_Å": "C1 0.00 0.00 3.43; H2 -0.21 0.10 4.51; H3 -0.81 0.53 2.90; H4 0.94 0.52 3.21; C5 0.03 -1.44 3.04; H6 -0.89 -2.01 3.19; C7 1.10 -2.12 2.55; C8 1.12 -3.57 2.28; H9 0.34 -4.23 2.65; C10 2.47 -3.97 2.11; H11 2.87 -4.94 2.41; C12 3.32 -2.74 2.12; H13 4.36 -2.77 2.42; C14 2.47 -1.62 2.30; H15 2.82 -0.66 2.68; Ru(s) 1.48 -4.11 0.04; Ru(s) 3.11 -1.75 0.05"}, "run_times": ["a search for a fragment's poses with the learned potential PET-MAD (79 atoms): 548 s on 16 vCPUs (AMD EPYC).", "relaxations with a learned potential, and not DFT (79 atoms): 21 s on one shared H100.", "rev-vdW-DF2 relaxation of a slab, 6 runs (64 to 79 atoms): 22 to 344 s each on 16 vCPUs (AMD EPYC, Intel Xeon).", "rev-vdW-DF2 single point on a slab, with a search for lower electronic states, 3 runs (64 to 79 atoms): 13 to 238 s each on 16 vCPUs (AMD EPYC).", "r²SCAN+rVV10 single point on a slab, with a search for lower electronic states, 2 runs (64 to 79 atoms): 79 to 126 s each on 16 vCPUs (AMD EPYC).", "optB88-vdW single point on a slab, with a search for lower electronic states, 2 runs (64 to 79 atoms): 22 to 158 s each on 16 vCPUs (AMD EPYC, Intel Xeon).", "RPBE single point on a slab, with a search for lower electronic states, 2 runs (64 to 79 atoms): 19 to 87 s each on 16 vCPUs (AMD EPYC, Intel Xeon).", "rev-vdW-DF2 force constants of an adsorbate by finite differences in the DFT code, 3 runs (79 atoms): 316 to 936 s each on 16 vCPUs (AMD EPYC, Intel Xeon)."]}